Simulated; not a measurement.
{"formula": "MnRhP", "space_group": "P-62m", "property": "shifts of the vibrations at Γ with pressure", "method": {"name": "harmonic modes at Γ, from force constants by displacements in r²SCAN, in cells with 2% less and more volume, with the shape and atoms relaxed, in the same magnetic order", "program": "The DFT code, with our own scripts for the modes and their slopes", "known_error": "In our only test on a metal, Sb, the slope was nearly twice the measured one, while in 14 insulators without moments, half of 62 measured slopes, all under 10 cm⁻¹ per GPa, were met within 0.4."}, "notes": ["A Grüneisen parameter is −d ln ν/d ln V, and a slope is that times the frequency over the bulk modulus, both at zero pressure and 0 K.", "In our tests, two codes' Grüneisen parameters differed by up to 0.15 for lines above 170 cm⁻¹, and mostly by up to 0.4 for those from 90 to 150, and none under 90 was compared. For a line near 90 cm⁻¹ that pressure softens fast, they were −5.9 and −4.4.", "In our tests on 20 non-magnetic metals in r²SCAN, 1.5 times the k-points along each axis changed the highest line's Grüneisen parameter by 3% or less in 18, and by 10 and 14% in the other two.", "The k-points can move a metal's low modes far: in our tests a denser mesh raised one by half in one metal, and made a large imaginary one real in another.", "The remaining notes are on the crystal's structure and ground state.", "A real form can lie above another if it is made at high pressure or temperature. DFT can also misrank two forms, as r²SCAN puts rutile above anatase, and hcp Co above bcc.", "r²SCAN can give a metal moments that are too large, or that the real one lacks, and can choose the wrong order.", "r²SCAN's large moments on Mn made several metals' volumes over 5% too large in our tests."], "caution": "Some of these results are doubtful; see the notes after them.", "values": {"highest_mode_slope_cm-1_per_GPa": 3.9, "highest_mode_gruneisen_parameter": 1.75, "least_gruneisen_parameter_of_modes_from_50_cm-1": 1.1, "modes": [{"frequency_cm-1": 103, "symmetry": "E″", "allowed_in": "Raman", "gruneisen_parameter": 4.5, "slope_cm-1_per_GPa": 2.8, "kinetic_energy_and_motion": "Rh 99%"}, {"frequency_cm-1": 122, "symmetry": "E′", "allowed_in": "Raman and infrared", "gruneisen_parameter": 2.5, "slope_cm-1_per_GPa": 1.8, "kinetic_energy_and_motion": "Mn 86%"}, {"frequency_cm-1": 137, "symmetry": "A2′", "allowed_in": "neither Raman nor infrared", "gruneisen_parameter": 1.1, "slope_cm-1_per_GPa": 0.9, "kinetic_energy_and_motion": "Mn 56%, Rh 44%"}, {"frequency_cm-1": 157, "symmetry": "E′", "allowed_in": "Raman and infrared", "gruneisen_parameter": 1.3, "slope_cm-1_per_GPa": 1.2, "kinetic_energy_and_motion": "Rh 84%"}, {"frequency_cm-1": 166, "symmetry": "A1′", "allowed_in": "Raman", "gruneisen_parameter": 2.3, "slope_cm-1_per_GPa": 2.2, "kinetic_energy_and_motion": "Mn 72%, Rh 28%"}, {"frequency_cm-1": 168, "symmetry": "A2″", "allowed_in": "infrared", "gruneisen_parameter": 1.6, "slope_cm-1_per_GPa": 1.5, "kinetic_energy_and_motion": "P 38%, Rh 35%, Mn 26%"}, {"frequency_cm-1": 177, "symmetry": "A2′", "allowed_in": "neither Raman nor infrared", "gruneisen_parameter": 2.41, "slope_cm-1_per_GPa": 2.5, "kinetic_energy_and_motion": "Rh 56%, Mn 44%"}, {"frequency_cm-1": 190, "symmetry": "E″", "allowed_in": "Raman", "gruneisen_parameter": 2.4, "slope_cm-1_per_GPa": 2.7, "kinetic_energy_and_motion": "Mn 99%"}, {"frequency_cm-1": 193, "symmetry": "E′", "allowed_in": "Raman and infrared", "gruneisen_parameter": 2.57, "slope_cm-1_per_GPa": 2.9, "kinetic_energy_and_motion": "Mn 66%, Rh 24%"}, {"frequency_cm-1": 200, "symmetry": "A1″", "allowed_in": "neither Raman nor infrared", "gruneisen_parameter": 1.16, "slope_cm-1_per_GPa": 1.4, "kinetic_energy_and_motion": "P 100%"}, {"frequency_cm-1": 237, "symmetry": "A1′", "allowed_in": "Raman", "gruneisen_parameter": 2.3, "slope_cm-1_per_GPa": 3.2, "kinetic_energy_and_motion": "Rh 72%, Mn 28%"}, {"frequency_cm-1": 253, "symmetry": "A2″", "allowed_in": "infrared", "gruneisen_parameter": 1.78, "slope_cm-1_per_GPa": 2.7, "kinetic_energy_and_motion": "P 53%, Mn 45%"}, {"frequency_cm-1": 298, "symmetry": "E′", "allowed_in": "Raman and infrared", "gruneisen_parameter": 2.0, "slope_cm-1_per_GPa": 3.5, "kinetic_energy_and_motion": "P 80%; stretches Rh–P"}, {"frequency_cm-1": 342, "symmetry": "A2″", "allowed_in": "infrared", "gruneisen_parameter": 2.75, "slope_cm-1_per_GPa": 5.6, "kinetic_energy_and_motion": "P 92%; stretches Rh–P"}, {"frequency_cm-1": 360, "symmetry": "E′", "allowed_in": "Raman and infrared", "gruneisen_parameter": 1.85, "slope_cm-1_per_GPa": 3.9, "kinetic_energy_and_motion": "P 87%; stretches Rh–P"}, {"frequency_cm-1": 376, "symmetry": "E′", "allowed_in": "Raman and infrared", "gruneisen_parameter": 1.75, "slope_cm-1_per_GPa": 3.9, "kinetic_energy_and_motion": "P 91%; stretches Rh–P"}], "bulk_modulus_GPa": 169, "percent_change_of_axes_for_1_percent_of_volume": {"a": 0.3, "c": 0.41}}, "measured": ["Measured: bulk modulus 213.5 GPa (high-pressure X-ray diffraction)."], "structure": {"cell": {"a": 6.233, "c": 3.594}, "sites": [["Mn", "3f", 0.4075, 0, 0], ["Rh", "3g", 0.7392, 0, 0.5], ["P", "1a", 0, 0, 0], ["P", "2d", "1/3", "2/3", 0.5]], "relaxed_in": "r²SCAN", "starting_structure": "a calculated one from the Materials Project"}, "ground_state": {"method": "r²SCAN", "program": "dft", "energy_above_hull_meV_per_atom": 7, "magnetic_order": "antiferromagnetic"}, "notes_on_the_results": {"notes": ["If it's really a metal, free electrons largely hide the infrared lines.", "A separate calculation of its harmonic spectrum, by frozen waves, found no imaginary mode at its own wavevectors.", "The remaining notes are on the crystal's structure and ground state.", "The crystal lies 7 meV per atom above another structure of this formula, one built by analogy with a form of MnCoP, in space group Pnma.", "In its magnetic order, a distortion shifts atoms by up to 0.02 Å, which is averaged out in the structure that is given."]}, "run_times": {"this_property": ["r²SCAN relaxation in a fixed cell, 5 runs (36 atoms, 256 k-points, spin-polarised): from 3.1 min to 4.9 min (both of those: 5 steps) on 16 vCPUs, summing to 18 min.", "r²SCAN finite-difference Γ-point phonons with their ground state, 2 runs (36 atoms, 256 k-points, spin-polarised): 4.6 to 5.8 h each on 16 vCPUs (AMD EPYC).", "r²SCAN finite-difference Γ-point phonons with their ground state (36 atoms, 256 k-points, spin-polarised): 98 min on 32 vCPUs (AMD EPYC).", "Together these used 224 vCPU-hours."]}}